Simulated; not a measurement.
{"material": "amorphous Si₀.₆Mg₀.₄O₁.₆ on Si", "family": "amorphous insulators on silicon, germanium and other cubic channels", "design": {"channel": "Si", "host": "Si", "guest": "Mg", "share": 0.4, "nitrogen": 0}, "what": "one cell of amorphous Si₀.₆Mg₀.₄O₁.₆", "formula": "Mg18O72Si27", "method": "Quenched from the melt with the learned potential PET-MAD, which also gave the vibrations, and relaxed with its cell in r²SCAN (our DFT code). The gap with vibrations is from one snapshot, so its difference from the gap at rest is noisy. A gap is at Γ. It passes over one filled level for every 20 anions, and up to as many empty ones that are spread over fewer than ten atoms. The optical permittivity is from r²SCAN in VASP.", "check_against_measurements": {"summary": "This method failed its check, against internal photoemission from one group on 12 channels and photoemission from seven groups on silicon. Between channels, a change in the insulator's conduction edge over the channel's valence edge was 0.68 eV off (root mean square), where 0.5 was allowed and predicting no change gives 0.70. A change of insulator was 0.69 eV off for electrons, against 0.64, and 0.87 for holes, against 0.92. Without silica, both were about twice as far off as predicting no change. Against internal photoemission, the conduction edges of insulators other than silica lay 0.5 eV too low on silicon, on average, and 0.5 eV too high on germanium. Barriers for holes were 0.7 eV too high on average, and Al₂O₃'s and HfO₂'s on silicon 0.9 to 2.3 eV too high. Nine of the alloy channels weren't compared, SiGe among them. The channel's gap, which the barrier for electrons subtracts, is unchecked, as are the density, the permittivity and the bonds.", "properties": {}}, "caveats": ["By our own rule, a cell is partly crystallised if its cations' strongest Bragg peak is over half a perfect crystal's. Glassy ones have 0.15 to 0.4 of it, and some lie between.", "The hybrid's gaps of these glasses can miss those of real films by about 2 eV either way. Silica's is 9.9 eV against a measured 8.9 (Afanas'ev and Stesmans, 2000)."], "quench_ps": 14.4, "partly_crystallised": false, "density_g_cm3": 2.363, "optical_permittivity_zz": 2.249, "gap_ev": {"r2scan": 4.896, "hse06": 5.971, "dielectric_dependent_pbe0": 8.676, "dielectric_dependent_pbe0_with_vibrations": 7.979}, "cations": {"Mg": {"anions_around": 4.444, "median_bond_angstrom": 2.015}, "Si": {"anions_around": 4.037, "median_bond_angstrom": 1.624}}, "largest_force_left_ev_angstrom": 0.013, "structure_from_learned_potential": {"lattice_angstrom": [[11.858, 0.0, 0.0], [0.0, 11.858, 0.0], [0.0, 0.0, 11.858]], "sites_fractional": [["O", 0.1111, 0.5421, 0.8885], ["Mg", 0.4457, 0.4342, 0.05], ["O", 0.6819, 0.7123, 0.1522], ["O", 0.0164, 0.9299, 0.0325], ["Si", 0.9352, 0.9639, 0.1406], ["O", 0.8461, 0.0559, 0.0949], ["Si", 0.0473, 0.3793, 0.6196], ["Si", 0.0491, 0.3523, 0.3514], ["Si", 0.567, 0.2411, 0.0162], ["O", 0.5715, 0.3013, 0.5587], ["O", 0.0879, 0.4406, 0.0828], ["Mg", 0.4578, 0.3705, 0.4586], ["O", 0.1171, 0.8967, 0.6086], ["Si", 0.5974, 0.761, 0.669], ["O", 0.6003, 0.8805, 0.6037], ["O", 0.8057, 0.1992, 0.7572], ["Mg", 0.5913, 0.0188, 0.8095], ["Si", 0.5698, 0.1789, 0.6157], ["O", 0.6955, 0.7614, 0.7663], ["Si", 0.5582, 0.6404, 0.4447], ["O", 0.3142, 0.755, 0.8831], ["O", 0.1679, 0.326, 0.9088], ["O", 0.6043, 0.6531, 0.5854], ["O", 0.8723, 0.851, 0.1896], ["O", 0.425, 0.6751, 0.4345], ["Si", 0.0362, 0.9742, 0.9043], ["O", 0.2923, 0.4176, 0.7671], ["O", 0.11, 0.7056, 0.7241], ["Si", 0.0562, 0.5887, 0.7717], ["O", 0.6099, 0.6791, 0.9492], ["O", 0.625, 0.9111, 0.9388], ["Si", 0.8553, 0.0723, 0.7644], ["O", 0.3155, 0.2045, 0.7829], ["O", 0.9219, 0.8023, 0.6305], ["O", 0.4727, 0.0986, 0.2456], ["O", 0.2478, 0.076, 0.6213], ["O", 0.0611, 0.3824, 0.4846], ["Mg", 0.6278, 0.4676, 0.5981], ["Si", 0.5702, 0.6836, 0.0821], ["O", 0.1911, 0.1261, 0.3468], ["O", 0.3027, 0.2216, 0.1755], ["Si", 0.3556, 0.7383, 0.7554], ["Si", 0.0512, 0.0989, 0.3422], ["Si", 0.223, 0.3027, 0.7857], ["O", 0.2931, 0.4929, 0.0105], ["Mg", 0.8865, 0.5122, 0.9294], ["Mg", 0.692, 0.0084, 0.0626], ["Si", 0.1686, 0.4489, 0.9745], ["O", 0.0813, 0.5009, 0.6698], ["O", 0.6595, 0.0895, 0.5632], ["O", 0.1793, 0.3486, 0.306], ["O", 0.1603, 0.0059, 0.8688], ["Mg", 0.8589, 0.7666, 0.7863], ["O", 0.5663, 0.5022, 0.4448], ["O", 0.5445, 0.351, 0.9416], ["Si", 0.6468, 0.9652, 0.5051], ["Mg", 0.3371, 0.656, 0.0361], ["O", 0.7538, 0.9871, 0.7763], ["O", 0.6836, 0.1763, 0.008], ["O", 0.577, 0.1817, 0.752], ["O", 0.5104, 0.293, 0.1397], ["Mg", 0.5822, 0.3433, 0.7865], ["Mg", 0.0885, 0.0716, 0.6112], ["O", 0.0004, 0.8681, 0.8165], ["Mg", 0.8552, 0.2086, 0.0103], ["Si", 0.2347, 0.8471, 0.5483], ["O", 0.8789, 0.3622, 0.8751], ["O", 0.3083, 0.8257, 0.6619], ["O", 0.3624, 0.2458, 0.395], ["O", 0.9365, 0.0465, 0.6587], ["Si", 0.5272, 0.9789, 0.2815], ["O", 0.29, 0.7491, 0.1773], ["Si", 0.3727, 0.8513, 0.1386], ["O", 0.5427, 0.9832, 0.4163], ["Si", 0.2604, 0.2401, 0.306], ["Mg", 0.8391, 0.7144, 0.0972], ["O", 0.9017, 0.5577, 0.0878], ["O", 0.9191, 0.35, 0.6462], ["O", 0.9253, 0.6102, 0.8027], ["O", 0.4902, 0.7562, 0.7508], ["O", 0.3295, 0.9532, 0.0666], ["Si", 0.8323, 0.3323, 0.7517], ["O", 0.4666, 0.1411, 0.0191], ["Mg", 0.3243, 0.7822, 0.3511], ["Mg", 0.3309, 0.0836, 0.4708], ["O", 0.4107, 0.006, 0.7894], ["Mg", 0.3049, 0.9397, 0.9074], ["O", 0.1286, 0.2844, 0.6833], ["Mg", 0.7246, 0.8228, 0.2848], ["O", 0.7606, 0.9251, 0.445], ["O", 0.6374, 0.7216, 0.3768], ["O", 0.0214, 0.0386, 0.4582], ["O", 0.4877, 0.5777, 0.1013], ["Si", 0.6781, 0.7898, 0.9062], ["O", 0.9974, 0.2263, 0.3364], ["O", 0.9407, 0.0755, 0.8789], ["Si", 0.9603, 0.4415, 0.1397], ["O", 0.4419, 0.1238, 0.5984], ["O", 0.3462, 0.4546, 0.5521], ["O", 0.4756, 0.7854, 0.0752], ["O", 0.6378, 0.9521, 0.2113], ["Si", 0.0408, 0.8196, 0.692], ["O", 0.8926, 0.3325, 0.1054], ["O", 0.8083, 0.7748, 0.9453], ["Mg", 0.9006, 0.9423, 0.5304], ["O", 0.0173, 0.0238, 0.2351], ["O", 0.3333, 0.6154, 0.6917], ["Mg", 0.3008, 0.609, 0.5187], ["O", 0.982, 0.4454, 0.2782], ["O", 0.2084, 0.7328, 0.4781], ["O", 0.7209, 0.4037, 0.7205], ["Si", 0.3753, 0.4823, 0.6831], ["O", 0.4258, 0.888, 0.263], ["Si", 0.3523, 0.0959, 0.7061], ["Si", 0.4273, 0.1774, 0.1467], ["O", 0.2945, 0.9233, 0.4544], ["O", 0.5037, 0.4657, 0.7143]]}, "structure_after_r2scan": {"lattice_angstrom": [[12.099, 0.156, -0.344], [0.156, 11.544, -0.205], [-0.344, -0.205, 11.826]], "sites_fractional": [["O", 0.111, 0.5625, 0.8827], ["Mg", 0.4298, 0.4298, 0.0576], ["O", 0.673, 0.7101, 0.1525], ["O", 0.014, 0.9097, 0.0384], ["Si", 0.934, 0.9486, 0.1431], ["O", 0.8449, 0.0453, 0.0945], ["Si", 0.03, 0.3713, 0.612], ["Si", 0.0412, 0.3517, 0.3404], ["Si", 0.5231, 0.2218, 0.0123], ["O", 0.5749, 0.2917, 0.5553], ["O", 0.0829, 0.4415, 0.0683], ["Mg", 0.4598, 0.3562, 0.4501], ["O", 0.1178, 0.9022, 0.6021], ["Si", 0.5956, 0.7564, 0.668], ["O", 0.6026, 0.8717, 0.5979], ["O", 0.8323, 0.2165, 0.816], ["Mg", 0.631, 0.042, 0.8428], ["Si", 0.5754, 0.1767, 0.6258], ["O", 0.6986, 0.7576, 0.7649], ["Si", 0.5565, 0.6287, 0.4412], ["O", 0.3251, 0.7549, 0.8786], ["O", 0.1613, 0.3343, 0.888], ["O", 0.5981, 0.6414, 0.5859], ["O", 0.8675, 0.8431, 0.1936], ["O", 0.4254, 0.6677, 0.425], ["Si", 0.0573, 0.9654, 0.9239], ["O", 0.2851, 0.4225, 0.7488], ["O", 0.1149, 0.7056, 0.7041], ["Si", 0.0522, 0.5995, 0.7608], ["O", 0.6033, 0.6737, 0.9438], ["O", 0.6465, 0.9036, 0.9423], ["Si", 0.8831, 0.0854, 0.7852], ["O", 0.3152, 0.2071, 0.7825], ["O", 0.9226, 0.8282, 0.6272], ["O", 0.4743, 0.0938, 0.2369], ["O", 0.2556, 0.0726, 0.6198], ["O", 0.0343, 0.3767, 0.4764], ["Mg", 0.6226, 0.4558, 0.6012], ["Si", 0.5622, 0.688, 0.0744], ["O", 0.1816, 0.121, 0.3575], ["O", 0.2753, 0.1938, 0.1776], ["Si", 0.3622, 0.7427, 0.7516], ["Si", 0.046, 0.0974, 0.3431], ["Si", 0.221, 0.3069, 0.7715], ["O", 0.2819, 0.4941, 0.0094], ["Mg", 0.8825, 0.577, 0.9137], ["Mg", 0.6902, 0.9988, 0.0829], ["Si", 0.1587, 0.4565, 0.9636], ["O", 0.0629, 0.4947, 0.6672], ["O", 0.6697, 0.0823, 0.5857], ["O", 0.1732, 0.3454, 0.3147], ["O", 0.1805, 0.9979, 0.9147], ["Mg", 0.857, 0.8118, 0.7802], ["O", 0.5646, 0.4874, 0.4381], ["O", 0.522, 0.3414, 0.947], ["Si", 0.6496, 0.9624, 0.5124], ["Mg", 0.3251, 0.6601, 0.019], ["O", 0.79, 0.9901, 0.7957], ["O", 0.6329, 0.1404, 0.001], ["O", 0.5937, 0.1886, 0.7615], ["O", 0.4675, 0.2709, 0.1308], ["Mg", 0.5933, 0.3528, 0.8094], ["Mg", 0.0956, 0.0893, 0.6114], ["O", 0.0204, 0.8765, 0.815], ["Mg", 0.8775, 0.1837, 0.0089], ["Si", 0.233, 0.8491, 0.5437], ["O", 0.9096, 0.4247, 0.8566], ["O", 0.3097, 0.8305, 0.6585], ["O", 0.3581, 0.2324, 0.3929], ["O", 0.9486, 0.0726, 0.6721], ["Si", 0.532, 0.9806, 0.2896], ["O", 0.2926, 0.7616, 0.163], ["Si", 0.3816, 0.8584, 0.1466], ["O", 0.5458, 0.9978, 0.4247], ["Si", 0.2499, 0.229, 0.3078], ["Mg", 0.8265, 0.7035, 0.1092], ["O", 0.8968, 0.5578, 0.0788], ["O", 0.9105, 0.3311, 0.6457], ["O", 0.9308, 0.6502, 0.7812], ["O", 0.4943, 0.7607, 0.7482], ["O", 0.3415, 0.9841, 0.1013], ["Si", 0.8442, 0.3493, 0.7637], ["O", 0.4182, 0.1284, 0.9958], ["Mg", 0.3234, 0.7818, 0.3483], ["Mg", 0.3348, 0.0816, 0.4748], ["O", 0.4218, 0.0075, 0.7925], ["Mg", 0.3366, 0.9785, 0.9241], ["O", 0.1252, 0.2758, 0.6661], ["Mg", 0.7224, 0.813, 0.2993], ["O", 0.7588, 0.9225, 0.4503], ["O", 0.6365, 0.7088, 0.381], ["O", 0.0104, 0.0572, 0.4628], ["O", 0.4764, 0.5866, 0.0889], ["Si", 0.6825, 0.7736, 0.9048], ["O", 0.9923, 0.2237, 0.3115], ["O", 0.9713, 0.0795, 0.9005], ["Si", 0.9593, 0.4385, 0.1197], ["O", 0.4484, 0.1243, 0.6071], ["O", 0.3533, 0.4474, 0.5424], ["O", 0.4782, 0.8056, 0.0689], ["O", 0.642, 0.9479, 0.2279], ["Si", 0.0456, 0.826, 0.6847], ["O", 0.8967, 0.3235, 0.0857], ["O", 0.8099, 0.7415, 0.9461], ["Mg", 0.8972, 0.968, 0.5351], ["O", 0.0181, 0.0052, 0.2416], ["O", 0.342, 0.6168, 0.682], ["Mg", 0.3072, 0.6053, 0.5083], ["O", 0.9817, 0.4471, 0.2608], ["O", 0.2102, 0.7305, 0.4687], ["O", 0.7219, 0.4014, 0.7306], ["Si", 0.3774, 0.4777, 0.6764], ["O", 0.4389, 0.8788, 0.2746], ["Si", 0.3609, 0.0952, 0.7074], ["Si", 0.3879, 0.1321, 0.1331], ["O", 0.2921, 0.9215, 0.4507], ["O", 0.5026, 0.4559, 0.7176]]}, "run_times": ["r²SCAN and HSE06 on the channel's crystal in our DFT code (8 atoms): 26 s on 16 vCPUs (Intel Xeon).", "melt, quench and vibrations of the glass with PET-MAD, 6 runs (117 atoms): 1,470 to 2,475 s each on 4 vCPUs (AMD EPYC, Intel Xeon).", "r²SCAN relaxation of the glass in our DFT code, 6 runs (117 atoms): 83 to 596 s each on 16 vCPUs (AMD EPYC, Intel Xeon).", "levels of the glass in our DFT code, once with HSE06 and twice with dielectric-dependent PBE0, 6 runs (117 atoms): 192 to 571 s each on 16 vCPUs (AMD EPYC, Intel Xeon).", "melt and quench of the insulator on the channel with PET-MAD, 10 runs (234 atoms): 640 to 1,475 s each on 16 vCPUs (AMD EPYC, Intel Xeon).", "r²SCAN relaxation of the stack in our DFT code, 10 runs (234 atoms): 103 to 280 s each on 16 vCPUs (AMD EPYC, Intel Xeon)."]}